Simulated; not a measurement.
{"formula": "Pb2SnCl8", "space_group": "C2/m", "property": "orbital make-up of the electronic states", "method": {"name": "r²SCAN+rVV10, with Löwdin's projections of the states", "program": "our DFT code", "known_error": "In our tests on 61 crystals, our DFT code and VASP agreed within 0.05 eV on a centre and 1 point on a share nine times in ten, but another choice of orbitals often changes a share by 10 to 60% of itself, and typically moves a centre by 0.1 eV, or by 0.3 for an early metal's d and 0.7 for a metal's p."}, "notes": ["Our DFT code projects the states on free atoms' orbitals, made orthogonal by Löwdin's method, and our own script averages over energy, so counts and shares are approximate.", "A shell's centre is the mean energy of the middle 80% of its filled states, over all its element's atoms, and its marks are the means around their 10% and 90% points. Its count includes its share of the bonds, so a formally empty shell has one too.", "Energies are from the valence-band top, and states are counted down to −17 eV. A shell may have gaps between its marks, so its centre is a mean and needn't be a level. Weight in a distant band can pull a mark far out, and the centre too.", "The shares of the highest filled and the lowest empty state are means over any states that are degenerate with them. Those within 0.3 eV can differ, since a flatter band nearby can outweigh that state.", "The rest of the states lies in shells that aren't named, such as most elements' outer s, or in no orbital, as between the atoms.", "These states are calculated without spin–orbit coupling, which would split Pb 6p and Sn 5p.", "The remaining notes are on the crystal's structure and ground state.", "Without spin–orbit coupling, the gap in r²SCAN+rVV10 of a halide of Tl or Pb is typically about 10% too narrow.", "With spin–orbit coupling a gap in r²SCAN+rVV10 is usually too narrow, so it needn't be nearer the real one than the gap without."], "caution": "The crystal's structure or ground state is in some doubt; see the notes after the results.", "values": {"filled_shells": {"Pb 6s": {"electrons_per_atom": 2.0, "centre_eV": -5.72, "lower_mark_eV": -7.5, "upper_mark_eV": -0.5}, "Pb 6p": {"electrons_per_atom": 1.2, "centre_eV": null, "lower_mark_eV": null, "upper_mark_eV": -1.2}, "Sn 5s": {"electrons_per_atom": 1.1, "centre_eV": -8.13, "lower_mark_eV": -14.8, "upper_mark_eV": -5.5}, "Sn 5p": {"electrons_per_atom": 1.7, "centre_eV": null, "lower_mark_eV": null, "upper_mark_eV": -2.8}, "Cl 3p": {"electrons_per_atom": 5.4, "centre_eV": -1.49, "lower_mark_eV": -3.8, "upper_mark_eV": -0.4}}, "shares_within_0.3_eV_of_the_valence_band_top_percent": {"Cl 3p": 92, "Pb 6s": 6, "Pb 6p": 1, "the rest": 1}, "shares_within_0.3_eV_of_the_conduction_band_bottom_percent": {"Cl 3p": 41, "Sn 5s": 35, "Pb 6p": 13, "Pb 6s": 1, "the rest": 10}, "shares_of_the_highest_filled_state_percent": {"Cl 3p": 88, "Pb 6s": 9, "Pb 6p": 1, "the rest": 1}, "shares_of_the_lowest_empty_state_percent": {"Cl 3p": 39, "Sn 5s": 35, "Pb 6p": 16, "Sn 5p": 1, "the rest": 10}}, "structure": {"cell": {"a": 12.024, "b": 9.133, "c": 5.9, "beta": 109.42}, "sites": [["Pb", "4i", 0.3527, 0, 0.6506], ["Sn", "2a", 0, 0, 0], ["Cl", "4i", 0.1179, 0, 0.7483], ["Cl", "4i", 0.4076, 0, 0.1904], ["Cl", "8j", 0.1363, 0.1866, 0.255]], "relaxed_in": "r²SCAN+rVV10", "starting_structure": "a calculated one from the Alexandria database"}, "ground_state": {"method": "r²SCAN+rVV10", "program": "our DFT code", "energy_above_hull_meV_per_atom": 32, "magnetic_order": "none"}, "notes_on_the_results": {"notes": ["Part of Pb 6p lies far down, among the s bands, which pull its lower mark down to −14.0 eV, and can pull its centre too, which comes out at −4.24 eV, so neither is given as a value.", "Part of Sn 5p lies far down, among the s bands, which pull its lower mark down to −14.2 eV, and can pull its centre too, which comes out at −7.16 eV, so neither is given as a value.", "The remaining notes are on the crystal's structure and ground state.", "The crystal's strongest bonds, judged by their lengths, formed layers before its relaxation, and now form a three-dimensional network."]}, "run_times": {"this_property": ["Our DFT code, r²SCAN+rVV10 single point with density of states (11 atoms, 80 k-points, 640-point k-mesh for the density of states): 44 s on 16 vCPUs (Intel Xeon)."]}}